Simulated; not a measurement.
{"material": "amorphous Si₀.₈Tm₀.₂O₁.₉ on Si", "family": "amorphous insulators on silicon, germanium and other cubic channels", "design": {"channel": "Si", "host": "Si", "guest": "Tm", "share": 0.2, "nitrogen": 0}, "what": "one cell of amorphous Si₀.₈Tm₀.₂O₁.₉", "formula": "Tm8O76Si32", "method": "Quenched from the melt with the learned potential PET-MAD, which also gave the vibrations, and relaxed with its cell in r²SCAN (our DFT code). The gap with vibrations is from one snapshot, so its difference from the gap at rest is noisy. A gap is at Γ. It passes over one filled level for every 20 anions, and up to as many empty ones that are spread over fewer than ten atoms. The optical permittivity is from r²SCAN in VASP.", "check_against_measurements": {"summary": "This method failed its check, against internal photoemission from one group on 12 channels and photoemission from seven groups on silicon. Between channels, a change in the insulator's conduction edge over the channel's valence edge was 0.68 eV off (root mean square), where 0.5 was allowed and predicting no change gives 0.70. A change of insulator was 0.69 eV off for electrons, against 0.64, and 0.87 for holes, against 0.92. Without silica, both were about twice as far off as predicting no change. Against internal photoemission, the conduction edges of insulators other than silica lay 0.5 eV too low on silicon, on average, and 0.5 eV too high on germanium. Barriers for holes were 0.7 eV too high on average, and Al₂O₃'s and HfO₂'s on silicon 0.9 to 2.3 eV too high. Nine of the alloy channels weren't compared, SiGe among them. The channel's gap, which the barrier for electrons subtracts, is unchecked, as are the density, the permittivity and the bonds.", "properties": {}}, "known_limit": "Where our DFT code holds a lanthanide's 4f shell in the core, it uses pslibrary's PAW files with an added f projector. That projector was set by agreement with VASP, so a repeat in VASP isn't wholly independent.", "caveats": ["The learned potential treated Tm as Lu. DFT has Tm with its 4f shell in the core, so the edges leave out any 4f levels.", "By our own rule, a cell is partly crystallised if its cations' strongest Bragg peak is over half a perfect crystal's. Glassy ones have 0.15 to 0.4 of it, and some lie between.", "The hybrid's gaps of these glasses can miss those of real films by about 2 eV either way. Silica's is 9.9 eV against a measured 8.9 (Afanas'ev and Stesmans, 2000)."], "quench_ps": 13.8, "partly_crystallised": false, "density_g_cm3": 3.242, "optical_permittivity_zz": 2.291, "gap_ev": {"r2scan": 5.089, "hse06": 6.164, "dielectric_dependent_pbe0": 8.767, "dielectric_dependent_pbe0_with_vibrations": 8.704}, "cations": {"Si": {"anions_around": 4.0, "median_bond_angstrom": 1.618}, "Tm": {"anions_around": 6.125, "median_bond_angstrom": 2.233}}, "largest_force_left_ev_angstrom": 0.035, "structure_from_learned_potential": {"lattice_angstrom": [[12.052, 0.0, 0.0], [0.0, 12.052, 0.0], [0.0, 0.0, 12.052]], "sites_fractional": [["Si", 0.9384, 0.3432, 0.6589], ["O", 0.1558, 0.3039, 0.9001], ["O", 0.432, 0.414, 0.4575], ["O", 0.9633, 0.7809, 0.1876], ["O", 0.8087, 0.5587, 0.4929], ["O", 0.2729, 0.7001, 0.8868], ["Si", 0.115, 0.5004, 0.1317], ["Si", 0.3817, 0.3134, 0.3926], ["O", 0.3349, 0.4474, 0.8686], ["Tm", 0.0942, 0.2095, 0.4634], ["O", 0.2028, 0.4916, 0.0281], ["O", 0.0484, 0.2672, 0.6369], ["Tm", 0.3915, 0.58, 0.4776], ["Tm", 0.2503, 0.7222, 0.7133], ["O", 0.2433, 0.3134, 0.4032], ["O", 0.3404, 0.5508, 0.6658], ["O", 0.4326, 0.4912, 0.1311], ["Tm", 0.3871, 0.0798, 0.287], ["O", 0.6472, 0.0671, 0.8283], ["O", 0.878, 0.7359, 0.3862], ["Si", 0.1746, 0.9909, 0.4236], ["Si", 0.3649, 0.4335, 0.7326], ["O", 0.8467, 0.345, 0.5632], ["O", 0.4879, 0.9927, 0.4069], ["Si", 0.7107, 0.1047, 0.9429], ["Si", 0.8898, 0.9555, 0.8792], ["O", 0.1565, 0.4271, 0.2377], ["O", 0.7496, 0.7806, 0.2109], ["O", 0.8845, 0.6248, 0.0203], ["O", 0.3977, 0.0842, 0.645], ["O", 0.5405, 0.1394, 0.2397], ["O", 0.194, 0.0944, 0.3432], ["O", 0.3575, 0.7488, 0.1034], ["O", 0.7005, 0.3812, 0.772], ["Si", 0.7385, 0.8904, 0.5406], ["Si", 0.8524, 0.6835, 0.5069], ["O", 0.3505, 0.9669, 0.1678], ["O", 0.9983, 0.4525, 0.0877], ["O", 0.9607, 0.6749, 0.5865], ["Si", 0.8751, 0.4947, 0.0535], ["Si", 0.2898, 0.8643, 0.1137], ["O", 0.243, 0.8953, 0.9877], ["Tm", 0.5263, 0.1117, 0.546], ["O", 0.4935, 0.4013, 0.718], ["O", 0.2796, 0.7142, 0.5322], ["O", 0.955, 0.124, 0.4158], ["Si", 0.2462, 0.3821, 0.9535], ["Si", 0.6772, 0.9522, 0.7651], ["O", 0.1902, 0.056, 0.5468], ["O", 0.81, 0.9322, 0.7693], ["Si", 0.1675, 0.4245, 0.3702], ["Si", 0.1802, 0.7981, 0.9189], ["Si", 0.7927, 0.3362, 0.8567], ["Tm", 0.383, 0.622, 0.9954], ["O", 0.8305, 0.429, 0.9451], ["Si", 0.52, 0.5535, 0.2229], ["O", 0.6024, 0.4532, 0.2555], ["O", 0.2759, 0.9035, 0.4111], ["Si", 0.9317, 0.9941, 0.4146], ["Si", 0.5408, 0.8732, 0.3842], ["Si", 0.6052, 0.2016, 0.1459], ["O", 0.4612, 0.7956, 0.4682], ["Si", 0.0838, 0.7494, 0.1409], ["O", 0.1358, 0.8248, 0.7971], ["O", 0.1747, 0.8358, 0.1862], ["O", 0.3101, 0.893, 0.6288], ["O", 0.3885, 0.3113, 0.2553], ["O", 0.6544, 0.9577, 0.6282], ["O", 0.6512, 0.4367, 0.5648], ["O", 0.735, 0.7042, 0.8904], ["O", 0.1242, 0.6033, 0.7025], ["O", 0.6185, 0.8216, 0.0382], ["O", 0.2241, 0.5236, 0.4399], ["O", 0.3201, 0.3186, 0.0472], ["O", 0.5295, 0.2983, 0.0863], ["O", 0.6342, 0.1126, 0.05], ["Si", 0.7664, 0.4316, 0.4954], ["O", 0.4197, 0.1946, 0.4342], ["O", 0.9874, 0.0404, 0.8554], ["Tm", 0.1635, 0.4584, 0.6033], ["Tm", 0.0884, 0.1712, 0.8064], ["O", 0.7594, 0.2276, 0.9234], ["O", 0.7667, 0.7635, 0.5755], ["O", 0.901, 0.2988, 0.7807], ["O", 0.8736, 0.9395, 0.3056], ["O", 0.8054, 0.014, 0.9685], ["O", 0.8498, 0.9606, 0.5185], ["O", 0.4553, 0.6067, 0.322], ["O", 0.7979, 0.4727, 0.1615], ["O", 0.5458, 0.8339, 0.2567], ["O", 0.1094, 0.6231, 0.1819], ["O", 0.5862, 0.6448, 0.1504], ["O", 0.0541, 0.9321, 0.4272], ["O", 0.6026, 0.8556, 0.8187], ["Si", 0.6148, 0.7602, 0.9152], ["Si", 0.9911, 0.6075, 0.6982], ["O", 0.9794, 0.472, 0.6718], ["O", 0.0922, 0.7419, 0.0064], ["O", 0.6117, 0.2335, 0.6283], ["O", 0.5183, 0.6718, 0.906], ["Si", 0.7228, 0.3951, 0.2426], ["O", 0.0617, 0.3891, 0.445], ["Si", 0.8664, 0.7045, 0.9123], ["Si", 0.4178, 0.3535, 0.131], ["Si", 0.624, 0.7742, 0.1638], ["Si", 0.2788, 0.03, 0.6538], ["O", 0.2725, 0.3515, 0.6813], ["O", 0.6669, 0.8774, 0.4285], ["O", 0.9258, 0.6437, 0.8063], ["O", 0.7681, 0.3875, 0.3691], ["Si", 0.3345, 0.8311, 0.5074], ["O", 0.9118, 0.83, 0.9263], ["O", 0.7135, 0.2718, 0.1908], ["Si", 0.6118, 0.3579, 0.6701], ["Si", 0.8647, 0.8092, 0.272], ["O", 0.2115, 0.0676, 0.7589]]}, "structure_after_r2scan": {"lattice_angstrom": [[12.259, -0.084, 0.046], [-0.084, 12.219, -0.128], [0.046, -0.128, 11.855]], "sites_fractional": [["Si", 0.9364, 0.3465, 0.661], ["O", 0.156, 0.3045, 0.8988], ["O", 0.4266, 0.4141, 0.461], ["O", 0.9686, 0.7759, 0.1922], ["O", 0.8015, 0.5599, 0.4929], ["O", 0.271, 0.6954, 0.8858], ["Si", 0.1116, 0.5008, 0.1302], ["Si", 0.3787, 0.315, 0.3904], ["O", 0.3315, 0.4495, 0.8662], ["Tm", 0.0987, 0.2067, 0.4649], ["O", 0.2018, 0.4899, 0.0282], ["O", 0.0431, 0.2692, 0.6396], ["Tm", 0.3876, 0.5787, 0.474], ["Tm", 0.2503, 0.7238, 0.7099], ["O", 0.2419, 0.312, 0.395], ["O", 0.3358, 0.5505, 0.6642], ["O", 0.4408, 0.4917, 0.1234], ["Tm", 0.385, 0.0777, 0.2858], ["O", 0.6523, 0.0649, 0.8305], ["O", 0.8743, 0.7338, 0.3871], ["Si", 0.1754, 0.9889, 0.4237], ["Si", 0.362, 0.4346, 0.728], ["O", 0.8454, 0.3516, 0.5653], ["O", 0.4961, 0.9987, 0.3991], ["Si", 0.7144, 0.1054, 0.9461], ["Si", 0.8889, 0.9546, 0.8826], ["O", 0.1467, 0.4227, 0.2335], ["O", 0.7552, 0.7801, 0.2078], ["O", 0.8751, 0.6288, 0.0245], ["O", 0.3955, 0.0824, 0.6419], ["O", 0.5314, 0.1501, 0.2375], ["O", 0.1935, 0.0905, 0.3427], ["O", 0.3584, 0.7391, 0.1053], ["O", 0.6903, 0.3789, 0.7826], ["Si", 0.7397, 0.8901, 0.54], ["Si", 0.8456, 0.6833, 0.5084], ["O", 0.358, 0.9542, 0.1726], ["O", 0.9954, 0.4617, 0.0804], ["O", 0.9509, 0.674, 0.5892], ["Si", 0.8718, 0.5002, 0.0559], ["Si", 0.2942, 0.8531, 0.1188], ["O", 0.2475, 0.8863, 0.9936], ["Tm", 0.5231, 0.1174, 0.5422], ["O", 0.4891, 0.4053, 0.7186], ["O", 0.2852, 0.7172, 0.5256], ["O", 0.9616, 0.1165, 0.4235], ["Si", 0.246, 0.3828, 0.9523], ["Si", 0.6801, 0.9506, 0.7663], ["O", 0.19, 0.0551, 0.5493], ["O", 0.8099, 0.9289, 0.7723], ["Si", 0.1658, 0.42, 0.3667], ["Si", 0.182, 0.7927, 0.922], ["Si", 0.7864, 0.3371, 0.8613], ["Tm", 0.3853, 0.6181, 0.9877], ["O", 0.8229, 0.4322, 0.9492], ["Si", 0.5251, 0.5543, 0.2185], ["O", 0.6042, 0.4566, 0.2534], ["O", 0.2789, 0.9077, 0.4105], ["Si", 0.9372, 0.9882, 0.4187], ["Si", 0.5454, 0.879, 0.3814], ["Si", 0.6013, 0.2061, 0.1432], ["O", 0.4631, 0.8077, 0.4667], ["Si", 0.0874, 0.745, 0.1459], ["O", 0.1402, 0.8235, 0.8001], ["O", 0.1802, 0.828, 0.1931], ["O", 0.3066, 0.8943, 0.6293], ["O", 0.3911, 0.3217, 0.2522], ["O", 0.6589, 0.9586, 0.6286], ["O", 0.6513, 0.4377, 0.5726], ["O", 0.7368, 0.7041, 0.8821], ["O", 0.1213, 0.6102, 0.6918], ["O", 0.6252, 0.8187, 0.0355], ["O", 0.223, 0.5199, 0.4359], ["O", 0.3227, 0.3219, 0.0423], ["O", 0.5291, 0.298, 0.0781], ["O", 0.6346, 0.1124, 0.0523], ["Si", 0.7632, 0.4333, 0.4997], ["O", 0.4133, 0.1977, 0.433], ["O", 0.9867, 0.0369, 0.8544], ["Tm", 0.161, 0.4582, 0.6032], ["Tm", 0.0861, 0.1692, 0.8058], ["O", 0.7606, 0.228, 0.9279], ["O", 0.7601, 0.764, 0.5746], ["O", 0.8926, 0.3048, 0.7818], ["O", 0.8797, 0.9353, 0.3067], ["O", 0.8081, 0.0185, 0.9724], ["O", 0.8541, 0.9541, 0.5219], ["O", 0.4598, 0.6058, 0.3203], ["O", 0.802, 0.4744, 0.1693], ["O", 0.5525, 0.8327, 0.2538], ["O", 0.1113, 0.6209, 0.1858], ["O", 0.5937, 0.6441, 0.1485], ["O", 0.0576, 0.928, 0.4287], ["O", 0.605, 0.8541, 0.8162], ["Si", 0.6185, 0.7584, 0.9098], ["Si", 0.9903, 0.6088, 0.6978], ["O", 0.9818, 0.4731, 0.675], ["O", 0.0923, 0.7389, 0.0087], ["O", 0.6059, 0.2376, 0.6307], ["O", 0.521, 0.672, 0.9005], ["Si", 0.721, 0.3976, 0.2436], ["O", 0.0647, 0.384, 0.447], ["Si", 0.8643, 0.7064, 0.9145], ["Si", 0.4214, 0.3562, 0.125], ["Si", 0.6314, 0.7723, 0.1616], ["Si", 0.2778, 0.0298, 0.6554], ["O", 0.2715, 0.3524, 0.6747], ["O", 0.6694, 0.8816, 0.4261], ["O", 0.931, 0.6442, 0.8119], ["O", 0.7608, 0.3852, 0.3725], ["Si", 0.3369, 0.835, 0.5046], ["O", 0.9085, 0.8316, 0.9318], ["O", 0.7083, 0.2764, 0.1881], ["Si", 0.6071, 0.3603, 0.6757], ["Si", 0.8677, 0.8063, 0.2725], ["O", 0.2124, 0.0694, 0.7633]]}, "run_times": ["r²SCAN and HSE06 on the channel's crystal in our DFT code (8 atoms): 26 s on 16 vCPUs (Intel Xeon).", "melt, quench and vibrations of the glass with PET-MAD, 6 runs (116 atoms): 1,670 to 2,416 s each on 4 vCPUs (AMD EPYC, Intel Xeon).", "r²SCAN relaxation of the glass in our DFT code, 6 runs (116 atoms): 146 to 759 s each on 16 vCPUs (AMD EPYC, Intel Xeon).", "levels of the glass in our DFT code, once with HSE06 and twice with dielectric-dependent PBE0, 6 runs (116 atoms): 254 to 1,258 s each on 16 vCPUs (AMD EPYC, Intel Xeon).", "melt and quench of the insulator on the channel with PET-MAD, 10 runs (220 atoms): 534 to 1,383 s each on 16 vCPUs (AMD EPYC, Intel Xeon).", "r²SCAN relaxation of the stack in our DFT code, 10 runs (220 atoms): 83 to 177 s each on 16 vCPUs (AMD EPYC, Intel Xeon)."]}